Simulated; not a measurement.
{"formula": "Y13Ru2", "space_group": "P-1", "property": "altermagnetism and spin splitting", "method": {"name": "r²SCAN", "program": "dft", "known_error": "Its classing of a given order agreed with a second analysis for all 137 antiferromagnets in our tests, so it is as sure as the calculated order and structure."}, "notes": ["The remaining notes are on the crystal's structure and ground state.", "r²SCAN can give a metal moments that are too large, or that the real one lacks, and can choose the wrong order."], "structure": {"cell": {"a": 6.398, "b": 8.284, "c": 9.831, "alpha": 64.92, "beta": 89.17, "gamma": 82.53}, "sites": [["Y", "1a", 0, 0, 0], ["Y", "2i", 0.0643, 0.5238, 0.3132], ["Y", "2i", 0.1678, 0.0679, 0.6095], ["Y", "2i", 0.227, 0.6176, 0.9297], ["Y", "2i", 0.311, 0.1617, 0.2288], ["Y", "2i", 0.4003, 0.6788, 0.5536], ["Y", "2i", 0.4473, 0.2324, 0.8506], ["Ru", "2i", 0.1968, 0.8362, 0.2803]], "relaxed_in": "r²SCAN", "starting_structure": "a calculated one from the Alexandria database"}, "values": {"is_altermagnet": false, "largest_spin_moment_within_a_sphere_μB": 0.12}, "ground_state": {"method": "r²SCAN", "program": "dft", "energy_above_hull_meV_per_atom": 52, "magnetic_order": "antiferromagnetic"}, "notes_on_the_results": {"notes": ["In the calculated order, spins are parallel out to 3.59 Å, and opposed in all of the Y5–Y7 pairs at 3.62 Å and in none of the Y6–Y6 pairs at 3.62 Å. An element's sites are numbered as they come in the structure. The real crystal's pattern can be another.", "It isn't an altermagnet, since a translation takes one spin's atoms to the other's, which makes the two spins' bands the same at every k-point. None of the orders that were searched is one."]}}